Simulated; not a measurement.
{"formula": "MgPd", "space_group": "P4/mmm", "property": "orbital make-up of the electronic states", "method": {"name": "r²SCAN, with Löwdin's projections of the states", "program": "our DFT code", "known_error": "In our tests on 61 crystals, our DFT code and VASP agreed within 0.05 eV on a centre and 1 point on a share nine times in ten, but another choice of orbitals often changes a share by 10 to 60% of itself, and typically moves a centre by 0.1 eV, or by 0.3 for an early metal's d and 0.7 for a metal's p."}, "notes": ["Our DFT code projects the states on free atoms' orbitals, made orthogonal by Löwdin's method, and our own script averages over energy, so counts and shares are approximate.", "A shell's centre is the mean energy of the middle 80% of its filled states, over all its element's atoms, and its marks are the means around their 10% and 90% points. Its count includes its share of the bonds, so a formally empty shell has one too.", "Energies are from the Fermi level, and states are counted down to −12 eV. A shell may have gaps between its marks, so its centre is a mean and needn't be a level. Weight in a distant band can pull a mark far out, and the centre too.", "Densities of states are of both spins, and are converged to about 5%, except beside narrow peaks and in dips. Those at the Fermi level are averaged over about 0.1 eV, so beside a steep edge they take in its tail."], "caution": "Some of these results are doubtful; see the notes after them.", "values": {"filled_shells": {"Pd 4d": {"electrons_per_atom": 9.7, "centre_eV": -3.29, "lower_mark_eV": -4.5, "upper_mark_eV": -2.2}}, "states_at_the_fermi_level_per_eV_per_atom": 0.34, "mean_states_per_eV_per_atom_in_ranges_from_the_fermi_level": {"−1.5 to 0 eV": 0.24, "−0.3 to 0 eV": 0.31, "0 to 0.3 eV": 0.38, "0 to 1.5 eV": 0.32}, "shares_at_the_fermi_level_percent": {"Pd 4d": 24, "the rest": 76}, "states_at_the_fermi_level_per_eV_per_atom_of_its_element": {"Pd 4d": 0.16}}, "structure": {"cell": {"a": 3.204, "c": 3.056}, "sites": [["Mg", "1a", 0, 0, 0], ["Pd", "1d", 0.5, 0.5, 0.5]], "relaxed_in": "r²SCAN", "starting_structure": "a calculated one from the Open Quantum Materials Database"}, "ground_state": {"method": "r²SCAN", "program": "our DFT code", "energy_above_hull_meV_per_atom": 0, "magnetic_order": "none"}, "notes_on_the_results": {"notes": ["Within 1.5 eV of the Fermi level the density of states, per eV and atom and averaged over about 0.1 eV, is highest (0.40) at +0.15 eV. Within 1.5 eV of the Fermi level it is lowest (0.16) at −0.70 eV.", "The rest of the states lies in shells that aren't named, such as most elements' outer s, or in no orbital, as between the atoms. At the Fermi level it is so large that the named shells are a poor description. Most metals' empty p shells aren't projected on, so their neighbours' counts and shares take in part of that weight.", "The remaining notes are on the crystal's structure and ground state.", "The crystal's relaxation moved far from the starting structure."]}, "run_times": {"this_property": ["Our DFT code, r²SCAN single point with density of states (2 atoms, 1,452 k-points, 8,400-point k-mesh for the density of states): 7 s on 4 vCPUs (AMD EPYC)."]}}